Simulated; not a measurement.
{"series": "H and OH, at the vacancy that O99 leaves in a stack of HfO₂/SiO₂ on Si(001), and in stacks of the same bonding, by the channel's share of Ge", "what_changes": "the channel's share of Ge", "about": "These values are gathered from the members' own records, and the series may have further members that aren't given here. A pair of members is compared in the methods that have both. The methods disagree on it if two put it in opposite orders, each by more than any stated margin, and it's otherwise too close to tell if one is within that margin. Signs are counted likewise. A percentage is null where the mean size is within the margin. Agreement between methods doesn't show that they're right.", "quantities": [{"quantity": "the binding energy against the free atoms or radicals, in eV, with the Fermi level at mid-gap in the material that each member names", "methods_and_checks": [{"for": ["0%: a vacancy of O, with Si"], "about": "Plane-wave PAW DFT, with waves that fade out about a cutoff of 510 eV and end at 561, the one k-point (¼, ¼, ¼) and 0.01 eV of Gaussian smearing. The meta-GGA r²SCAN and the screened hybrid HSE06 each relaxed all the atoms, at a fixed lattice. The learned potential PET-MAD proposed the forms. Each defect is in its lowest held charge, and a group such as OH is whole unless a note says otherwise. A layer's band edges are calculated apart, in the same functional on a k-mesh, and lined up by the potential at its inner atoms. They are the bulk material's, and lack a thin layer's confinement, though a monolayer's are those of the lone sheet. A crystal's have r²SCAN's shift from spin–orbit coupling, which nothing else has, and a glass's lie in the tails of its bands. Against 10 measured activation energies of H₂'s reaction with dangling bonds and of the H's loss, with zero-point terms, HSE06 was 0.35 eV off on average (16% of their size). That missed our marks, but beat predicting no change between like cases. The others' mean misses were: HISS 0.36 eV (17%), r²SCAN 0.39 eV (18%). At the Si and Ge of a channel, its barriers counted from H₂ in the gas were on average 0.33 eV too low (21%), and its energies to free an H atom 0.48 eV too high (18%). Some of the measured barriers count from H₂ dissolved in the oxide, which could move that first error by 0.1 eV (6%) either way. Those are all in Si, SiGe, SiC or SiO₂, and no other material's, passivant's or step's energy was checked. r²SCAN's anharmonic X–H stretches were on average 2.6% from 12 measured ones, some of them on free surfaces. That failed our check, as it did no better between like cases than predicting no change. Against 10 measured levels of dangling bonds at Si and SiC under SiO₂, HSE06 was 0.58 eV off on average (28% of the gap). That failed our check, as it did no better between like cases than predicting no change. On Si its +1/0 levels were on average 0.31 eV too low (28%), and its 0/−1 levels 0.13 eV too high (12%). On SiC those of a C adatom over a second-layer C, which may not be the measured centre, were 2.01 eV too high (62%). Against 46 measured levels of main-group defects in bulk crystals, placed in the middle of such stacks' channels, HSE06 gave a value for 43, and was 0.13 eV off on average (7% of the gap). That missed our marks, but beat predicting no change between like cases. Against 24 measured levels of transition metals placed likewise, HSE06 was 0.18 eV off on average (13% of the gap). That passed our check. Against 9 measured levels in insulators, which are less surely assigned, HSE06 gave a value for 7, and was 0.54 eV off on average (8% of the insulator's calculated gap), mostly too low. That missed our marks, but beat predicting no change between like cases. Against 36 measured valence offsets at insulators, HSE06 was 0.73 eV off on average (36% of their size), mostly too low. That missed our marks, but beat predicting no change between like cases. HSE06's isotropic hyperfine couplings were a median of 22% from 9 measured ones. That missed our marks, but beat predicting no change between like cases. For HfO₂/SiO₂ on Si(001), the HSE06 barrier for holes from Si into amorphous SiO₂, as a mean over its interfaces, is 0.61 eV (14%) under the median of 4 laboratories' measurements. For HfO₂/SiO₂ on Si(001), the HSE06 barrier for holes from amorphous HfO₂ into amorphous SiO₂, as a mean over its interfaces, is 0.54 eV (53%) under the median of 2 laboratories' measurements. For HfO₂/SiO₂ on Si(001), the HSE06 barrier for electrons from the valence edge of Si into amorphous SiO₂, as a mean over its interfaces, is 0.63 eV (15%) under the median of 2 laboratories' measurements. "}, {"for": ["25%: a vacancy of O, with Si₀.₇₅Ge₀.₂₅"], "about": "Plane-wave PAW DFT, with waves that fade out about a cutoff of 510 eV and end at 561, the one k-point (¼, ¼, ¼) and 0.01 eV of Gaussian smearing. The meta-GGA r²SCAN and the screened hybrid HSE06 each relaxed all the atoms, at a fixed lattice. The learned potential PET-MAD proposed the forms. Each defect is in its lowest held charge, and a group such as OH is whole unless a note says otherwise. A layer's band edges are calculated apart, in the same functional on a k-mesh, and lined up by the potential at its inner atoms. They are the bulk material's, and lack a thin layer's confinement, though a monolayer's are those of the lone sheet. A crystal's have r²SCAN's shift from spin–orbit coupling, which nothing else has, and a glass's lie in the tails of its bands. Against 10 measured activation energies of H₂'s reaction with dangling bonds and of the H's loss, with zero-point terms, HSE06 was 0.35 eV off on average (16% of their size). That missed our marks, but beat predicting no change between like cases. The others' mean misses were: HISS 0.36 eV (17%), r²SCAN 0.39 eV (18%). At the Si and Ge of a channel, its barriers counted from H₂ in the gas were on average 0.33 eV too low (21%), and its energies to free an H atom 0.48 eV too high (18%). Some of the measured barriers count from H₂ dissolved in the oxide, which could move that first error by 0.1 eV (6%) either way. Those are all in Si, SiGe, SiC or SiO₂, and no other material's, passivant's or step's energy was checked. r²SCAN's anharmonic X–H stretches were on average 2.6% from 12 measured ones, some of them on free surfaces. That failed our check, as it did no better between like cases than predicting no change. Against 10 measured levels of dangling bonds at Si and SiC under SiO₂, HSE06 was 0.58 eV off on average (28% of the gap). That failed our check, as it did no better between like cases than predicting no change. On Si its +1/0 levels were on average 0.31 eV too low (28%), and its 0/−1 levels 0.13 eV too high (12%). On SiC those of a C adatom over a second-layer C, which may not be the measured centre, were 2.01 eV too high (62%). Against 46 measured levels of main-group defects in bulk crystals, placed in the middle of such stacks' channels, HSE06 gave a value for 43, and was 0.13 eV off on average (7% of the gap). That missed our marks, but beat predicting no change between like cases. Against 24 measured levels of transition metals placed likewise, HSE06 was 0.18 eV off on average (13% of the gap). That passed our check. Against 9 measured levels in insulators, which are less surely assigned, HSE06 gave a value for 7, and was 0.54 eV off on average (8% of the insulator's calculated gap), mostly too low. That missed our marks, but beat predicting no change between like cases. Against 36 measured valence offsets at insulators, HSE06 was 0.73 eV off on average (36% of their size), mostly too low. That missed our marks, but beat predicting no change between like cases. HSE06's isotropic hyperfine couplings were a median of 22% from 9 measured ones. That missed our marks, but beat predicting no change between like cases. For HfO₂/SiO₂ on Si₀.₇₅Ge₀.₂₅(001), the HSE06 barrier for holes from amorphous HfO₂ into amorphous SiO₂, as a mean over its interfaces, is 0.54 eV (53%) under the median of 2 laboratories' measurements. "}], "members": [{"member": "0%: a vacancy of O, with Si", "note": "Bare: In r²SCAN the search found a lower electronic state for charge −2, whose energy is given without a relaxation of its own.", "HSE06": 5.93, "HISS": 6.13, "r²SCAN": 6.19}, {"member": "25%: a vacancy of O, with Si₀.₇₅Ge₀.₂₅", "HSE06": 5.95, "HISS": 6.15, "r²SCAN": 6.2}], "agreement": {"margin": 0.05, "all methods": {"on_each_member's_sign": {"agree": 2, "disagree": 0}, "on_each_pair's_order": {"agree": 0, "disagree": 0, "too_close_to_tell": 1}}, "HISS against HSE06": {"on_each_member's_sign": {"agree": 2, "disagree": 0}, "on_each_pair's_order": {"agree": 0, "disagree": 0, "too_close_to_tell": 1}, "mean_difference": 0.2, "mean_absolute_difference_as_percent_of_the_mean_size": 3.4, "mean_absolute_difference_in_changes_between_members_as_percent_of_their_mean_size": null}, "r²SCAN against HSE06": {"on_each_member's_sign": {"agree": 2, "disagree": 0}, "on_each_pair's_order": {"agree": 0, "disagree": 0, "too_close_to_tell": 1}, "mean_difference": 0.255, "mean_absolute_difference_as_percent_of_the_mean_size": 4.3, "mean_absolute_difference_in_changes_between_members_as_percent_of_their_mean_size": null}}}, {"quantity": "the energy that passivation takes up, in eV, with atoms exchanged with their elements and the Fermi level at mid-gap in the material that each member names", "methods_and_checks": [{"for": ["0%: a vacancy of O, with Si"], "about": "Plane-wave PAW DFT, with waves that fade out about a cutoff of 510 eV and end at 561, the one k-point (¼, ¼, ¼) and 0.01 eV of Gaussian smearing. The meta-GGA r²SCAN and the screened hybrid HSE06 each relaxed all the atoms, at a fixed lattice. The learned potential PET-MAD proposed the forms. Each defect is in its lowest held charge, and a group such as OH is whole unless a note says otherwise. A layer's band edges are calculated apart, in the same functional on a k-mesh, and lined up by the potential at its inner atoms. They are the bulk material's, and lack a thin layer's confinement, though a monolayer's are those of the lone sheet. A crystal's have r²SCAN's shift from spin–orbit coupling, which nothing else has, and a glass's lie in the tails of its bands. Against 10 measured activation energies of H₂'s reaction with dangling bonds and of the H's loss, with zero-point terms, HSE06 was 0.35 eV off on average (16% of their size). That missed our marks, but beat predicting no change between like cases. The others' mean misses were: HISS 0.36 eV (17%), r²SCAN 0.39 eV (18%). At the Si and Ge of a channel, its barriers counted from H₂ in the gas were on average 0.33 eV too low (21%), and its energies to free an H atom 0.48 eV too high (18%). Some of the measured barriers count from H₂ dissolved in the oxide, which could move that first error by 0.1 eV (6%) either way. Those are all in Si, SiGe, SiC or SiO₂, and no other material's, passivant's or step's energy was checked. r²SCAN's anharmonic X–H stretches were on average 2.6% from 12 measured ones, some of them on free surfaces. That failed our check, as it did no better between like cases than predicting no change. Against 10 measured levels of dangling bonds at Si and SiC under SiO₂, HSE06 was 0.58 eV off on average (28% of the gap). That failed our check, as it did no better between like cases than predicting no change. On Si its +1/0 levels were on average 0.31 eV too low (28%), and its 0/−1 levels 0.13 eV too high (12%). On SiC those of a C adatom over a second-layer C, which may not be the measured centre, were 2.01 eV too high (62%). Against 46 measured levels of main-group defects in bulk crystals, placed in the middle of such stacks' channels, HSE06 gave a value for 43, and was 0.13 eV off on average (7% of the gap). That missed our marks, but beat predicting no change between like cases. Against 24 measured levels of transition metals placed likewise, HSE06 was 0.18 eV off on average (13% of the gap). That passed our check. Against 9 measured levels in insulators, which are less surely assigned, HSE06 gave a value for 7, and was 0.54 eV off on average (8% of the insulator's calculated gap), mostly too low. That missed our marks, but beat predicting no change between like cases. Against 36 measured valence offsets at insulators, HSE06 was 0.73 eV off on average (36% of their size), mostly too low. That missed our marks, but beat predicting no change between like cases. HSE06's isotropic hyperfine couplings were a median of 22% from 9 measured ones. That missed our marks, but beat predicting no change between like cases. For HfO₂/SiO₂ on Si(001), the HSE06 barrier for holes from Si into amorphous SiO₂, as a mean over its interfaces, is 0.61 eV (14%) under the median of 4 laboratories' measurements. For HfO₂/SiO₂ on Si(001), the HSE06 barrier for holes from amorphous HfO₂ into amorphous SiO₂, as a mean over its interfaces, is 0.54 eV (53%) under the median of 2 laboratories' measurements. For HfO₂/SiO₂ on Si(001), the HSE06 barrier for electrons from the valence edge of Si into amorphous SiO₂, as a mean over its interfaces, is 0.63 eV (15%) under the median of 2 laboratories' measurements. "}, {"for": ["25%: a vacancy of O, with Si₀.₇₅Ge₀.₂₅"], "about": "Plane-wave PAW DFT, with waves that fade out about a cutoff of 510 eV and end at 561, the one k-point (¼, ¼, ¼) and 0.01 eV of Gaussian smearing. The meta-GGA r²SCAN and the screened hybrid HSE06 each relaxed all the atoms, at a fixed lattice. The learned potential PET-MAD proposed the forms. Each defect is in its lowest held charge, and a group such as OH is whole unless a note says otherwise. A layer's band edges are calculated apart, in the same functional on a k-mesh, and lined up by the potential at its inner atoms. They are the bulk material's, and lack a thin layer's confinement, though a monolayer's are those of the lone sheet. A crystal's have r²SCAN's shift from spin–orbit coupling, which nothing else has, and a glass's lie in the tails of its bands. Against 10 measured activation energies of H₂'s reaction with dangling bonds and of the H's loss, with zero-point terms, HSE06 was 0.35 eV off on average (16% of their size). That missed our marks, but beat predicting no change between like cases. The others' mean misses were: HISS 0.36 eV (17%), r²SCAN 0.39 eV (18%). At the Si and Ge of a channel, its barriers counted from H₂ in the gas were on average 0.33 eV too low (21%), and its energies to free an H atom 0.48 eV too high (18%). Some of the measured barriers count from H₂ dissolved in the oxide, which could move that first error by 0.1 eV (6%) either way. Those are all in Si, SiGe, SiC or SiO₂, and no other material's, passivant's or step's energy was checked. r²SCAN's anharmonic X–H stretches were on average 2.6% from 12 measured ones, some of them on free surfaces. That failed our check, as it did no better between like cases than predicting no change. Against 10 measured levels of dangling bonds at Si and SiC under SiO₂, HSE06 was 0.58 eV off on average (28% of the gap). That failed our check, as it did no better between like cases than predicting no change. On Si its +1/0 levels were on average 0.31 eV too low (28%), and its 0/−1 levels 0.13 eV too high (12%). On SiC those of a C adatom over a second-layer C, which may not be the measured centre, were 2.01 eV too high (62%). Against 46 measured levels of main-group defects in bulk crystals, placed in the middle of such stacks' channels, HSE06 gave a value for 43, and was 0.13 eV off on average (7% of the gap). That missed our marks, but beat predicting no change between like cases. Against 24 measured levels of transition metals placed likewise, HSE06 was 0.18 eV off on average (13% of the gap). That passed our check. Against 9 measured levels in insulators, which are less surely assigned, HSE06 gave a value for 7, and was 0.54 eV off on average (8% of the insulator's calculated gap), mostly too low. That missed our marks, but beat predicting no change between like cases. Against 36 measured valence offsets at insulators, HSE06 was 0.73 eV off on average (36% of their size), mostly too low. That missed our marks, but beat predicting no change between like cases. HSE06's isotropic hyperfine couplings were a median of 22% from 9 measured ones. That missed our marks, but beat predicting no change between like cases. For HfO₂/SiO₂ on Si₀.₇₅Ge₀.₂₅(001), the HSE06 barrier for holes from amorphous HfO₂ into amorphous SiO₂, as a mean over its interfaces, is 0.54 eV (53%) under the median of 2 laboratories' measurements. "}], "members": [{"member": "0%: a vacancy of O, with Si", "note": "Bare: In r²SCAN the search found a lower electronic state for charge −2, whose energy is given without a relaxation of its own.", "HSE06": -3.28, "HISS": -3.64, "r²SCAN": -3.4}, {"member": "25%: a vacancy of O, with Si₀.₇₅Ge₀.₂₅", "HSE06": -3.3, "HISS": -3.66, "r²SCAN": -3.42}], "agreement": {"margin": 0.05, "all methods": {"on_each_member's_sign": {"agree": 2, "disagree": 0}, "on_each_pair's_order": {"agree": 0, "disagree": 0, "too_close_to_tell": 1}}, "HISS against HSE06": {"on_each_member's_sign": {"agree": 2, "disagree": 0}, "on_each_pair's_order": {"agree": 0, "disagree": 0, "too_close_to_tell": 1}, "mean_difference": -0.36, "mean_absolute_difference_as_percent_of_the_mean_size": 10.9, "mean_absolute_difference_in_changes_between_members_as_percent_of_their_mean_size": null}, "r²SCAN against HSE06": {"on_each_member's_sign": {"agree": 2, "disagree": 0}, "on_each_pair's_order": {"agree": 0, "disagree": 0, "too_close_to_tell": 1}, "mean_difference": -0.12, "mean_absolute_difference_as_percent_of_the_mean_size": 3.6, "mean_absolute_difference_in_changes_between_members_as_percent_of_their_mean_size": null}}}]}